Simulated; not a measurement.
{"formula": "AgAuGa2Se4", "space_group": "I-4", "property": "band gap under pressure", "method": {"name": "r²SCAN+rVV10, from cells of slightly less and more volume with the shape and atoms relaxed, at 0 K", "program": "dft", "known_error": "In our tests of r²SCAN on nine mostly stiff crystals without moments, the gap's dE/d ln V was on average 1.0 eV from the measured one and its dE/dP 7 meV per GPa, though a soft crystal's error per GPa can be many times that."}, "notes": ["The slopes leave out spin–orbit coupling, which can change them.", "The remaining notes are on the crystal's structure and ground state.", "r²SCAN+rVV10 puts Cu's and Ag's filled d levels too high, so such a compound's gap is typically 0.6 to 1.1 eV too narrow, and can close."], "caution": "Some of these results are doubtful; see the notes after them.", "values": {"gap_slope_with_pressure_meV_per_GPa": 48.3, "gap_slope_with_log_volume_eV": -3.16, "least_direct_gap_slope_with_log_volume_eV": -3.16, "hydrostatic_bulk_modulus_GPa": 65.3}, "structure": {"cell": {"a": 5.934, "c": 11.039}, "sites": [["Ag", "2a", 0, 0, 0], ["Au", "2c", 0, 0.5, 0.25], ["Ga", "2b", 0, 0, 0.5], ["Ga", "2d", 0, 0.5, 0.75], ["Se", "8g", 0.2223, 0.2484, 0.6258]], "relaxed_in": "r²SCAN+rVV10", "starting_structure": "a calculated one from the Open Quantum Materials Database"}, "ground_state": {"method": "r²SCAN+rVV10", "program": "dft", "energy_above_hull_meV_per_atom": 54, "band_gap_eV": 0.25, "band_gap_with_spin_orbit_eV": 0.2, "magnetic_order": "none"}, "notes_on_the_results": {"notes": ["With 1% less and more volume (steps of 0.01 in ln V), and the shape and atoms relaxed, the pressure changes by +0.67 and −0.64 GPa, which is a bulk modulus of 65.3 GPa. Each 1% of volume changes a by 0.28% and c by 0.45%.", "The r²SCAN+rVV10 gap changes by +32 meV when squeezed and by −31 meV when stretched, so dE/d ln V is −3.16 eV and dE/dP is 48.3 meV per GPa.", "The gap stays direct, so the least direct gap has nearly the same slope.", "A small strain leads to a lower energy, so the structure may be unstable, and these results are for it with its symmetry kept."]}, "run_times": {"this_property": ["r²SCAN+rVV10 relaxation in a fixed cell, 7 runs (8 atoms, 200 k-points): from 8 s (1 step) to 14 s (3 steps) on 16 vCPUs (AMD EPYC), summing to 75 s.", "r²SCAN+rVV10 single point with band energies, 3 runs (8 atoms, 128 k-points, bands at 97 k-points): 10 to 13 s each on 16 vCPUs (AMD EPYC), summing to 33 s.", "Together these used 29 vCPU-minutes."]}}